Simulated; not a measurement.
{"formula": "VAu", "space_group": "C2/m", "property": "orbital make-up of the electronic states", "method": {"name": "r²SCAN, with Löwdin's projections of the states", "program": "our DFT code", "known_error": "In our tests on 61 crystals, our DFT code and VASP agreed within 0.05 eV on a centre and 1 point on a share nine times in ten, but another choice of orbitals often changes a share by 10 to 60% of itself, and typically moves a centre by 0.1 eV, or by 0.3 for an early metal's d and 0.7 for a metal's p."}, "notes": ["Our DFT code projects the states on free atoms' orbitals, made orthogonal by Löwdin's method, and our own script averages over energy, so counts and shares are approximate.", "A shell's centre is the mean energy of the middle 80% of its filled states, over all its element's atoms, and its marks are the means around their 10% and 90% points. Its count includes its share of the bonds, so a formally empty shell has one too.", "Energies are from the Fermi level, and states are counted down to −12 eV, or −17 for V 3d. A shell may have gaps between its marks, so its centre is a mean and needn't be a level. Weight in a distant band can pull a mark far out, and the centre too.", "Densities of states are of both spins, and are converged to about 5%, except beside narrow peaks and in dips. Those at the Fermi level are averaged over about 0.1 eV, so beside a steep edge they take in its tail.", "The rest of the states lies in shells that aren't named, such as most elements' outer s, or in no orbital, as between the atoms. Most metals' empty p shells aren't projected on, so their neighbours' counts and shares take in part of that weight.", "These states are calculated without spin–orbit coupling, which would split Au 5d.", "The remaining notes are on the crystal's structure and ground state.", "r²SCAN can give a metal moments that are too large, or that the real one lacks, and can choose the wrong order."], "structure": {"cell": {"a": 3.969, "b": 3.977, "c": 8.051, "beta": 92.6}, "sites": [["V", "4i", 0.2057, 0, 0.1154], ["Au", "4i", 0.2649, 0, 0.6421]], "relaxed_in": "r²SCAN", "starting_structure": "a calculated one from the Alexandria database"}, "values": {"filled_shells": {"V 3d": {"electrons_per_atom": 3.9, "centre_eV": -1.82, "lower_mark_eV": -4.3, "upper_mark_eV": -0.5}, "Au 5d": {"electrons_per_atom": 9.7, "centre_eV": -5.05, "lower_mark_eV": -6.8, "upper_mark_eV": -3.0}}, "states_at_the_fermi_level_per_eV_per_atom": 0.6, "mean_states_per_eV_per_atom_in_ranges_from_the_fermi_level": {"−1.5 to 0 eV": 0.69, "−0.3 to 0 eV": 0.57, "0 to 0.3 eV": 0.69, "0 to 1.5 eV": 1.01}, "shares_at_the_fermi_level_percent": {"V 3d": 68, "Au 5d": 8, "the rest": 25}, "states_at_the_fermi_level_per_eV_per_atom_of_its_element": {"V 3d": 0.82, "Au 5d": 0.091}}, "ground_state": {"method": "r²SCAN", "program": "our DFT code", "energy_above_hull_meV_per_atom": 107, "magnetic_order": "antiferromagnetic"}, "notes_on_the_results": {"notes": ["Within 1.5 eV of the Fermi level the density of states, per eV and atom and averaged over about 0.1 eV, is highest (1.47) at +0.80 eV. Within 1.5 eV of the Fermi level it is lowest (0.51) at −0.80 eV.", "The remaining notes are on the crystal's structure and ground state.", "The crystal's relaxation began in space group P2_1/m with 4 atoms in the primitive cell, and didn't keep that symmetry.", "Another structure of this formula, one built by analogy with a form of TaAu, in space group P4/mmm, lies 71 meV per atom below the crystal."]}, "run_times": {"this_property": ["Our DFT code, r²SCAN single point with density of states (8 atoms, 405 k-points, 2,312-point k-mesh for the density of states, spin-polarised): 95 s on 16 vCPUs (AMD EPYC)."]}}